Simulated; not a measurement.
{"formula": "NbAs", "space_group": "I4_1md", "property": "dilute substitutional solute", "of": {"solute": "Al"}, "method": {"name": "r²SCAN supercell, relaxed in a fixed cell and corrected for its strain", "program": "our DFT code", "known_error": "In pure non-magnetic metals, plain r²SCAN missed 22 measured heats of solution by 0.13 eV on average and up to 0.5, 32 changes of volume by 0.6 Å³ and up to 3.8, with transition metals' the worst, and 18 bindings with a vacancy by 0.07 eV and up to 0.2, and all three heats at saturation were 0.3 to 0.7 eV too high; no compound was checked."}, "notes": ["One atom of Al took the place of one of As or Nb in a supercell of 48 atoms that repeats every 9.8 Å, and the atoms were relaxed in the fixed cell. Each of two unlike sites was calculated.", "No site between the atoms was calculated. Each relaxation kept its starting symmetry, so a lower form with less would have been missed. Zero-point motion and the entropy of vibrations are left out."], "caution": "Some of these results are doubtful; see the notes after them.", "values": {"replaces": "As", "heat_of_solution_from_its_element_eV": 1.33, "chemical_potential_of_the_replaced_atom_for_that_heat_from_its_element_eV": -1.25, "heat_of_solution_at_saturation_eV": 1.87, "change_of_volume_Å3_per_solute_atom": 2.2}, "structure": {"cell": {"a": 3.458, "c": 11.763}, "sites": [["Nb", "4a", 0, 0, 0], ["As", "4a", 0, 0, 0.4178]], "relaxed_in": "r²SCAN", "starting_structure": "a measured one from the Crystallography Open Database"}, "ground_state": {"method": "r²SCAN", "program": "our DFT code", "energy_above_hull_meV_per_atom": 0, "magnetic_order": "none"}, "notes_on_the_results": {"notes": ["Its heat of solution on As is 1.33 eV, counted from fcc Al (space group Fm-3m). That is for the growth of the host that favours the solute most, with a chemical potential, counted from the element at 0 K, of −1.25 eV for As, in equilibrium with solid Nb₂As (structure by analogy). It would be 1.33 eV on Nb, in the growth that favours each. So those differences aren't site preferences. In a growth in which the host is poorest in As, the Al prefers the site of As to that of Nb by 1.01 eV. In a growth in which the host is poorest in Nb, the Al prefers the site of Nb to that of As by 1.01 eV. At saturation the heat on As is 1.87 eV, with chemical potentials, counted from the elements at 0 K, of −0.53 eV for Al and −1.24 eV for As, in equilibrium with solid NbAl₃ from the Materials Project and solid Nb₅AlAs₂ (structure by analogy). That heat depends on how stable solid Nb₅AlAs₂ really is, for which only a predicted structure was used. The higher that is, the less dissolves.", "Relaxing moves the nearest atoms: 6 Nb by 0.05 Å outwards on average. By the cell's stress and the host's bulk modulus, each atom of Al would swell the crystal by 2.2 Å³, or 12% of a mean atom's volume. No moment was put on the solute.", "Only the neutral solute was calculated. The host's bands only touch or overlap slightly, so the real crystal may have a gap, and a charged solute may then cost less.", "The remaining notes are on the crystal's structure and ground state.", "Only estimates put some other structures of this formula higher, so one may still be lower. They rest partly on a stored DFT result in ABINIT's r²SCAN, shifted by a fit to the scale of our DFT code's r²SCAN, and partly on a structure that a learned potential relaxed, and DFT didn't.", "The ground state's bands, in r²SCAN, touch or overlap only slightly, and that functional can close a real gap."]}, "run_times": {"this_property": ["Choice of a supercell: 3 s on 16 vCPUs (AMD EPYC).", "Our DFT code, r²SCAN single point, 7 runs: from 20 s (4 atoms, 2,304 k-points) to 2.7 min (48 atoms, 192 k-points) on 16 vCPUs (AMD EPYC), summing to 8.8 min.", "Our DFT code, r²SCAN relaxation in a fixed cell, 4 runs (48 atoms, 3×3×3 k-mesh): from 40 s (4 steps) to 55 s (6 steps) on 16 vCPUs (AMD EPYC), summing to 3.2 min.", "Together these used 3.2 vCPU-hours.", "Its runs, timed or not, include those on the perfect crystal, but not any shared ones behind its elements' energies and its competing phases."]}}